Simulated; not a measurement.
{"formula": "La2AgIn3", "space_group": "Pmm2", "property": "relaxed structure and formation energy", "method": {"name": "r²SCAN", "program": "dft", "known_error": "On alloys and other crystals with few anions or none in our tests, it missed measured formation enthalpies by 0.05 eV per atom and volumes by 1.5% on average. Its competing phases and elements may have used any of our builds. Put on one zero, their energies agreed within 0.13 meV per atom in nine of ten, but about one magnetic run in fifty ended in another state."}, "notes": ["A learned potential took the relaxation's first steps, and DFT finished it. No distortion of lower symmetry was looked for, except any that an order of spins or orbitals brings, so the crystal may be unstable against one.", "The hull is built from a list of measured and predicted phases of these elements, in the same method. Most of those were relaxed by a learned potential and then loosely by DFT, which in a few left the potential's cell as it was.", "In our tests the cohesive energies of 22 transition metals missed by 0.4 eV per atom on average, and a compound carries its elements' errors in proportion.", "The states at the Fermi level are averaged over about 0.1 eV.", "A label such as La1 counts that element's sites, in the structure's order.", "The formation energy is relative to double hcp La, fcc Ag and tetragonal In."], "caution": "Some of these results are doubtful; see the notes after them.", "values": {"formation_energy_eV_per_atom": -0.605, "energy_above_hull_meV_per_atom": 26, "cohesive_energy_eV_per_atom": 3.59, "band_gap_eV": 0.0, "states_at_fermi_level_per_eV_per_atom": 0.57, "unenhanced_sommerfeld_coefficient_mJ_per_K2_per_mol_of_atoms": 1.34, "density_g_per_cm3": 7.32, "volume_Å3_per_atom": 27.6, "magnetic_order": "ferromagnetic", "kind_of_order_is_decided_in_this_method": false, "net_moment_μB_per_formula_unit": 0.43, "dimensions_of_bonding": 3, "is_polar": true, "nearest_neighbours_Å": {"Ag–In": 2.81, "In–In": 2.9, "La–In": 3.39, "La–Ag": 3.42}, "neighbours": {"La1": "2 Ag at 3.42 Å, 10 In (4 at 3.46, 4 at 3.48 and 2 at 3.54 Å) and 2 La at 3.91 Å", "La2": "8 In (2 at 3.39, 4 at 3.44 and 2 at 3.49 Å), 4 Ag at 3.47 Å and 2 La at 3.91 Å", "Ag": "3 In at 2.81 Å and 6 La (2 at 3.42 and 4 at 3.47 Å)", "In1": "1 Ag at 2.81 Å, 2 In at 2.91 Å and 6 La (4 at 3.44 and 2 at 3.54 Å)", "In2": "2 Ag at 2.81 Å, 1 In at 2.90 Å and 6 La (2 at 3.39 and 4 at 3.48 Å)", "In3": "3 In (1 at 2.90 and 2 at 2.91 Å) and 6 La (4 at 3.46 and 2 at 3.49 Å)"}, "shortest_distances_of_other_pairs_Å": {"Ag–Ag": 3.91}, "lowest_mixture_of_other_formulas": [{"formula": "La3Ag2In4", "space_group": "C2/m", "share_of_atoms": 0.75, "formation_energy_eV_per_atom": -0.597, "structure_is_from": "Alexandria"}, {"formula": "LaIn2", "space_group": "Imma", "share_of_atoms": 0.25, "formation_energy_eV_per_atom": -0.67, "structure_is_from": "the Materials Project"}], "energy_above_that_mixture_meV_per_atom": 10}, "structure": {"cell": {"a": 3.906, "b": 4.948, "c": 8.568}, "sites": [["La", "1a", 0, 0, 0], ["La", "1b", 0, 0.5, 0.4958], ["Ag", "1c", 0.5, 0, 0.3271], ["In", "1c", 0.5, 0, 0.6552], ["In", "1d", 0.5, 0.5, 0.1725], ["In", "1d", 0.5, 0.5, 0.8335]], "relaxed_in": "r²SCAN", "before_relaxation": {"source": "a calculated one from the Alexandria database", "space_group": "Pmm2", "cell": {"a": 3.851, "b": 4.985, "c": 8.645}, "sites": [["La", "1a", 0, 0, 0], ["La", "1b", 0, 0.5, 0.494], ["Ag", "1c", 0.5, 0, 0.3264], ["In", "1c", 0.5, 0, 0.6543], ["In", "1d", 0.5, 0.5, 0.1711], ["In", "1d", 0.5, 0.5, 0.8325]]}}, "notes_on_the_results": {"notes": ["The crystal lies 26 meV per atom above another structure of this formula, one from our own calculations in space group P3m1. That structure has a formation energy of −0.631 eV per atom and 27.9 Å³ per atom, and is listed with 6 atoms in its primitive cell. On its own mesh of k-points, that structure's gap is zero in r²SCAN.", "The relaxed crystal is itself among the listed phases, one from Alexandria.", "The magnetic order is undecided, since a rougher run with opposed spins, which are slight within the atomic spheres, ended near or below parallel spins and wasn't followed up. DFT often gives a metal weak moments that the real one lacks, so this one's may not be real."]}, "run_times": {"relaxation_and_ground_state": ["The learned potential PET-MAD, first guess at the structure, which DFT may not use (6 atoms): 10 s on 4 vCPUs (AMD EPYC).", "r²SCAN single point, 10 runs: from 18 s (6 atoms, 180 k-points, light settings) to 3.1 min (12 atoms, 90 k-points, spin-polarised, light settings) on 4 vCPUs (Intel Xeon), summing to 12 min.", "r²SCAN single point, 2 runs (12 atoms, 108 k-points, spin-polarised, light settings): 14 s to 1.8 min each on 16 vCPUs.", "r²SCAN relaxation (6 atoms, 252 k-points, spin-polarised, 5 steps): 60 s on 16 vCPUs (Intel Xeon).", "r²SCAN single point with band energies (6 atoms, 504 k-points, bands at 244 k-points, spin-polarised): 63 s on 16 vCPUs (Intel Xeon).", "Together these used 1.9 vCPU-hours."]}}